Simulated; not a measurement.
{"formula": "Pb4Zr3TiO12", "space_group": "Pm", "property": "point defect", "of": {"defect": "Zr vacancy", "site": ["Zr", "2c", 0.552, 0.2543, 0.9497]}, "method": {"name": "r²SCAN supercell at one k-point, searched from several starting structures in PBEsol, corrected for its size, and set against HSE06's band edges", "program": "VASP 6.6.1, with our DFT code for the band edges and the permittivity, and pydefect 0.10.1 for the correction", "known_error": "This sort of defect wasn't checked systematically, but donors' levels deeper than 0.1 eV were 0.4 eV from measured ones on average, and anion vacancies' 0.6 eV; formation energies were 0.5 eV off for Schottky and Frenkel pairs, nearly all in halides, and a like calculation of neutral oxygen vacancies was 0.8 eV off."}, "notes": ["The band edges are HSE06's, by our DFT code, 3.9 eV apart. Aligned by the mean electrostatic potential, HSE06's valence-band top lies 0.44 eV below r²SCAN's, and its conduction-band bottom 0.23 eV above r²SCAN's, whose gap is 3.27 eV with the supercell's settings. These values leave out spin–orbit coupling, which narrows the ground state's gap by 0.21 eV. Unless it is said below, a deep level stays put while those edges move, so its depth changes by that edge's shift.", "Each charge's spin was chosen at a k-point that splits degenerate levels, and in PBEsol unless another came close there, so a higher one may be the true one. Only the nearest neighbours are listed, so longer bonds may be left out.", "The remaining notes are on the crystal's structure and ground state.", "In a wide-gap oxide of Ti, V, Nb, Ta, Mo or W, the gap in r²SCAN is typically 0 to 15% below the measured edge of absorption, by our tests.", "With spin–orbit coupling a gap in r²SCAN is usually too narrow, so it needn't be nearer the real one than the gap without."], "caution": "Some of these results are doubtful; see the notes after them.", "values": {"stable_charges": null, "transition_levels": null, "formation_energy_with_fermi_level_at_valence_band_top_eV": null, "formation_energy_with_fermi_level_in_mid_gap_eV": null}, "structure": {"cell": {"a": 4.212, "b": 11.591, "c": 5.823, "beta": 91.01}, "sites": [["Pb", "1a", 0, 0, 0], ["Pb", "1b", -0.0028, 0.5, -0.0048], ["Pb", "2c", 0.9923, 0.2619, 0.4875], ["Zr", "1a", 0.5539, 0, 0.4537], ["Zr", "2c", 0.552, 0.2543, 0.9497], ["Ti", "1b", 0.532, 0.5, 0.451], ["O", "1a", 0.0767, 0, 0.4091], ["O", "1b", 0.1089, 0.5, 0.4264], ["O", "2c", 0.0753, 0.2604, 0.916], ["O", "2c", 0.6038, 0.1205, 0.1707], ["O", "2c", 0.6057, 0.3793, 0.6688], ["O", "2c", 0.6053, 0.1352, 0.6739], ["O", "2c", 0.6121, 0.3836, 0.1927]], "relaxed_in": "r²SCAN", "starting_structure": "a calculated one from the Materials Project"}, "ground_state": {"method": "r²SCAN", "program": "our DFT code", "energy_above_hull_meV_per_atom": 31, "magnetic_order": "none"}, "notes_on_the_results": {"notes": ["Charges from +4 to −4 were calculated, in a supercell of 80 atoms whose images lie 10.2 Å apart. There, at one mean-value k-point, away from Γ, VASP relaxed 67 defect structures with PBEsol, and then, with r²SCAN, the best at each charge that the defect held. A relaxation stops, often at its first step in the second functional, once it is predicted to gain under 4 meV more in the first or 8 meV in the second, and that gain is counted. One that runs out of steps may have up to 50 meV left. The size correction (after Kumagai and Oba) uses a static permittivity of 24 to 93 by axis. Of two sites it is on the one that is lowest at a charge of −4, by 0.31 eV in PBEsol. Its other charges were started only there, and on another site its levels may differ.", "The defect's levels aren't settled, since at a charge of +4 the whole cell rearranged. Started from the same rearrangement, the perfect supercell falls by 0.12 eV in PBEsol, so at the search's rough settings the crystal itself isn't stable.", "The study goes on without counting those runs of the defect, so none of the numbers below is settled. Started from the distortion around one of the defect's states, the perfect supercell falls by 0.12 eV in PBEsol, and each state's energy may hold a gain of that kind. As the Fermi level rises through the gap, the defect's charge goes from +3 to 0, then −4. (+3/0) lies 0.53 eV above the valence-band top and 3.41 eV below the conduction-band bottom. It takes more than one electron at once (negative U), and there the charge +2 lies 0.07 eV higher and +1 lies 0.22 eV higher. (0/−4) lies 0.95 eV above the valence-band top and 2.98 eV below the conduction-band bottom. It takes more than one electron at once (negative U), and there the charge −1 lies 0.27 eV higher, −2 lies 0.09 eV higher and −3 lies 0.22 eV higher.", "At a charge of −4, one Pb atom nearby moves 1.1 Å towards the site, and then has 4 O at 2.30 to 2.70 Å, while one other Pb atom moves 0.7 Å towards the site. At a charge of 0, with two unpaired electrons and 87% of the atoms' spin on two O, one O atom nearby moves 1.6 Å, and then has 1 O at 1.23 Å. At a charge of +3, with one unpaired electron and 68% of the atoms' spin on two O, one O atom nearby moves 1.8 Å, into the empty site, and then has 2 O at 1.34 to 1.40 Å.", "Formation energy, not settled: 0.68 eV with the Fermi level in mid-gap (3.15 eV at the valence-band top and −7.18 eV at the conduction-band bottom), under the conditions of growth that favour the defect most, with a chemical potential, counted from the element at 0 K, of −9.03 eV for Zr, in equilibrium with O₂ gas at 1000 K and 1 bar and solid ZrO₂ from the Materials Project. Under the conditions that favour it least, it costs 2.79 eV more. Where the energy is below zero, the defect would form until it had moved the Fermi level. These energies put the crystal 31 meV per atom above its competing phases of other formulas, so it is taken as level with them, which narrows the chemical potentials' range or fixes them.", "At a charge of 0 the defect can capture an electron from the conduction-band bottom, which frees 2.71 eV. Its luminescence isn't settled, since its levels aren't, so these numbers are only for information. The atoms then move, by 5.3 amu^½ Å in mass-weighted distance, and give 1.15 eV to phonons, so the emission peaks at 1.55 eV. Of that relaxation, 0.30 eV is the correction for the cell's size, mostly for the ions' polarisation beyond it. The motion and its forces are only those within the cell. By the forces that set off that motion, the phonons' mean energy is 109 meV, and so the Huang–Rhys factor is 11. That makes the band 0.83 eV wide at half its height in the cold, and 0.85 eV at 300 K. The two states' parabolas cross 0.52 eV up, which is the classical barrier to capture without light. Any error in HSE06's gap passes into these energies. This capture is at the level (0/−1), 1.23 eV above the valence-band top and 2.71 eV below the conduction-band bottom. That isn't among the levels above, since the state at a charge of −1 misses being stable by 0.27 eV where it comes nearest. In that state, with one unpaired electron and 90% of the atoms' spin on two O, one O atom nearby moves 1.7 Å, and then has 1 O at 1.35 Å.", "At a charge of +4, +2, +1, 0 and −2 at least one starting structure didn't settle, or rearranged the whole cell, and is left out. At a charge of −2 or above, the vacancy's holes can bond the anions around it in many ways. So further starting structures brought those anions together, or moved one towards the empty site. The most promising new structures, if any, were also relaxed in r²SCAN, and count where it finds them clearly lower. A still lower one isn't ruled out.", "These further numbers aren't settled. Another state at a charge of +4 isn't counted, since the whole cell rearranged. If it is counted, then by r²SCAN's own states, at +4, +3, +2, +1, 0, −1, −2, −3 and −4, (+4/0) lies 0.64 eV above the valence-band top. A rearranged cell's energy may include the 0.12 eV that the perfect supercell gains too."]}, "run_times": {"this_property": ["Our DFT code, r²SCAN single point (20 atoms, 40 k-points): 25 s on 4 vCPUs (Intel Xeon Platinum 8488C).", "Our DFT code, HSE06 single point with band energies (20 atoms, 20 k-points, bands at 5 k-points): 2.1 min on 16 vCPUs (AMD EPYC).", "Our DFT code, r²SCAN single point with band energies (20 atoms, 64 k-points, bands at 4 k-points): 33 s on 4 vCPUs (Intel Xeon Platinum 8488C).", "Our DFT code, r²SCAN DFPT Γ-point phonons, permittivity and Born charges with their ground state (20 atoms, 40 k-points, further k-points of its own for the field's response): 7 s on one H100 GPU.", "Our DFT code, r²SCAN DFPT Γ-point phonons with their ground state (20 atoms, 150 k-points): 8 s on one H100 GPU.", "pydefect, finite-size charge corrections, 79 runs: 2 to 5 s each on 4 vCPUs (AMD EPYC), summing to 3.7 min.", "Its runs, timed or not, include those on the perfect crystal, and any on an element, but not those behind its hull of competing phases."]}}